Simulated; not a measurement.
{"formula": "C10H16Cl2N2O4", "space_group": "P2_1/c", "property": "electric field gradients and quadrupole couplings", "method": {"name": "r²SCAN+rVV10", "program": "dft", "known_error": "In our tests on 74 crystals, 83 quadrupole couplings of various elements lay typically 10% from the measured ones, and within 25% four times in five, though small ones can be far off."}, "notes": ["The gradients are for atoms at rest. Vzz is the tensor's principal value of largest size. A coupling is the size of eQVzz/h, for the isotope's tabulated quadrupole moment Q (Stone, IAEA, INDC(NDS)-0833, 2021). A site's number counts its element's sites in the structure's order.", "Our tests had no ²H, and no ¹⁴N in a molecule. Where water or a CH₃, NH₃ or NH₄ group turns, a measured coupling is an average, and can be far smaller."], "caution": "Some of these results are doubtful; see the notes after them.", "structure": {"cell": {"a": 8.574, "b": 8.452, "c": 10.769, "beta": 123.82}, "sites": [["C", "4e", 0.0225, 0.1011, 0.4039], ["C", "4e", 0.1482, 0.5239, 0.1565], ["C", "4e", 0.1725, 0.0894, 0.5561], ["C", "4e", 0.252, 0.5906, 0.6139], ["C", "4e", 0.4145, 0.7048, 0.0582], ["H", "4e", 0.1146, 0.6407, 0.5328], ["H", "4e", 0.2413, 0.0374, 0.1193], ["H", "4e", 0.2833, 0.6499, 0.9713], ["H", "4e", 0.3093, 0.6434, 0.7232], ["H", "4e", 0.3255, 0.5788, 0.4601], ["H", "4e", 0.4668, 0.6512, 0.1663], ["H", "4e", 0.5096, 0.5707, 0.6403], ["H", "4e", 0.5183, 0.6944, 0.0302], ["O", "4e", 0.2888, 0.5394, 0.2884], ["O", "4e", 0.3225, 0.1623, 0.6152], ["N", "4e", 0.3802, 0.6249, 0.5661], ["Cl", "4e", 0.0515, 0.2283, 0.2913]], "relaxed_in": "r²SCAN+rVV10", "starting_structure": "a measured one from the Crystallography Open Database"}, "values": {"sites": {"C1": {"Vzz_1e21_V_per_m2": 4.31, "asymmetry": 0.04}, "C2": {"Vzz_1e21_V_per_m2": 3.3, "asymmetry": 0.55}, "C3": {"Vzz_1e21_V_per_m2": 3.65, "asymmetry": 0.25}, "C4": {"Vzz_1e21_V_per_m2": 3.69, "asymmetry": 0.05}, "C5": {"Vzz_1e21_V_per_m2": 3.77, "asymmetry": 0.07}, "H1": {"Vzz_1e21_V_per_m2": 2.78, "asymmetry": 0.08, "isotope": "2H", "quadrupole_coupling_size_MHz": 0.192, "highest_NQR_line_MHz": 0.148}, "H2": {"Vzz_1e21_V_per_m2": 2.71, "asymmetry": 0.07, "isotope": "2H", "quadrupole_coupling_size_MHz": 0.187, "highest_NQR_line_MHz": 0.144}, "H3": {"Vzz_1e21_V_per_m2": 2.74, "asymmetry": 0.07, "isotope": "2H", "quadrupole_coupling_size_MHz": 0.19, "highest_NQR_line_MHz": 0.145}, "H4": {"Vzz_1e21_V_per_m2": 2.75, "asymmetry": 0.07, "isotope": "2H", "quadrupole_coupling_size_MHz": 0.19, "highest_NQR_line_MHz": 0.146}, "H5": {"Vzz_1e21_V_per_m2": 2.45, "asymmetry": 0.03, "isotope": "2H", "quadrupole_coupling_size_MHz": 0.169, "highest_NQR_line_MHz": 0.128}, "H6": {"Vzz_1e21_V_per_m2": 2.78, "asymmetry": 0.07, "isotope": "2H", "quadrupole_coupling_size_MHz": 0.192, "highest_NQR_line_MHz": 0.148}, "H7": {"Vzz_1e21_V_per_m2": 2.22, "asymmetry": 0.08, "isotope": "2H", "quadrupole_coupling_size_MHz": 0.154, "highest_NQR_line_MHz": 0.118}, "H8": {"Vzz_1e21_V_per_m2": 2.65, "asymmetry": 0.09, "isotope": "2H", "quadrupole_coupling_size_MHz": 0.183, "highest_NQR_line_MHz": 0.141}, "O1": {"Vzz_1e21_V_per_m2": -13.5, "asymmetry": 0.56, "isotope": "17O", "quadrupole_coupling_size_MHz": 8.34, "highest_NQR_line_MHz": 2.37}, "O2": {"Vzz_1e21_V_per_m2": -16.4, "asymmetry": 0.01, "isotope": "17O", "quadrupole_coupling_size_MHz": 10.2, "highest_NQR_line_MHz": 3.05}, "N": {"Vzz_1e21_V_per_m2": 3.11, "asymmetry": 0.87, "isotope": "14N", "quadrupole_coupling_size_MHz": 1.53, "highest_NQR_line_MHz": 1.49}, "Cl": {"Vzz_1e21_V_per_m2": 34.4, "asymmetry": 0.13, "Vzz_axis": "towards a neighbouring C", "isotope": "35Cl", "quadrupole_coupling_size_MHz": 68.0, "highest_NQR_line_MHz": 34.1}}}, "ground_state": {"method": "r²SCAN+rVV10", "program": "dft", "energy_above_hull_meV_per_atom": 262, "magnetic_order": "none"}, "notes_on_the_results": {"notes": ["Among the atoms of Cl, Vzz lies along 2 different directions.", "By Löwdin's projections, Cl's p orbital along the axis of Vzz holds 1.29 electrons, and the two across it 1.94 each on average. These counts move charge from anions to cations, so they compare only between sites with like neighbours, and to about 0.03 electron. In our tests such counts followed large changes of a gradient, but not always those of about 10%.", "Where the asymmetry is near 1, Vzz's sign and axis say little.", "The remaining notes are on the crystal's structure and ground state.", "Its volume ends 8% smaller and its cell's b ends 7% shorter than in the measured structure from which it began. The calculation leaves out thermal and zero-point expansion.", "In our tests on crystals of molecules, so narrow a gap in r²SCAN+rVV10 was typically 25 to 40% narrower than HSE06's, which may itself be too narrow."]}, "run_times": {"this_property": ["r²SCAN+rVV10 single point with electric field gradients (68 atoms, 72 k-points): 21 s on 16 vCPUs (AMD EPYC).", "r²SCAN+rVV10 single point (68 atoms, 72 k-points): 34 s on 16 vCPUs (AMD EPYC).", "Together these used 15 vCPU-minutes."]}}